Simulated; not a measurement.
{"formula": "Li3FeF6", "space_group": "Pna2_1", "property": "lattice thermal conductivity", "of": {"temperature_K": 600}, "method": {"name": "the phonons' Boltzmann equation with three-phonon, four-phonon and isotope scattering but none by spins, and wave-like tunnelling between branches, on forces from r²SCAN+U", "program": "The DFT code, phono3py 4.13 and FourPhonon 1.3, with our own scripts for the force constants", "known_error": "In our tests near 300 K, some in PBEsol, crystals that were too anharmonic for this method or had imaginary modes came out at 0.3 to 4 times the measured value."}, "notes": ["The crystal is taken as perfectly ordered, and any mixing of its elements on one kind of site, as in a solid solution, would usually lower the conductivity, and greatly if their masses differ widely.", "The forces are those of the ferromagnetic state that was calculated, at 0 K. Heat that the spins carry is left out, and so is their scattering of phonons. That scattering would lower the lattice's part, above all where the spins are disordered. In our test at 300 K, MnF₂, MnO and MnTe, and NiO and Fe₂O₃ with a U, came out at 0.7 to 1.4 times their measured conductivities, but Cr₂O₃ at 3.4 times.", "An element's sites are numbered in the order in which the structure lists them.", "Wavevectors q are in the reciprocal axes of the conventional cell.", "The remaining notes are on the crystal's structure and ground state.", "In our tests on five chlorides and bromides, the gap in r²SCAN with a U was up to 1.5 eV too narrow. We have tested no fluoride, whose gap may be several eV too narrow.", "r²SCAN+U can choose the wrong magnetic order, or give one to a crystal that really has none."], "caution": "Some of these results are doubtful; see the notes after them.", "structure": {"cell": {"a": 9.52, "b": 8.434, "c": 5.003}, "sites": [["Li", "4a", 0.1026, 0.0524, 0], ["Li", "4a", 0.1247, 0.6373, 0.4916], ["Li", "4a", 0.1489, 0.4481, 0.9979], ["Fe", "4a", 0.1287, 0.2587, 0.4985], ["F", "4a", 0.0095, 0.4187, 0.675], ["F", "4a", 0.0205, 0.0918, 0.656], ["F", "4a", 0.0228, 0.2556, 0.1679], ["F", "4a", 0.2305, 0.4409, 0.3512], ["F", "4a", 0.2412, 0.2659, 0.819], ["F", "4a", 0.2489, 0.6092, 0.8155]], "relaxed_in": "r²SCAN+U (U = 2.5 eV on Fe)", "starting_structure": "a calculated one from the Materials Cloud three-dimensional crystals database, as copied in the data set Massive Atomic Diversity"}, "values": {"conductivity_W_per_m_K": null}, "ground_state": {"method": "r²SCAN+U", "program": "dft", "energy_above_hull_meV_per_atom": 0, "magnetic_order": "ferromagnetic", "kind_of_order_is_decided_in_this_method": false}, "notes_on_the_results": {"notes": ["The conductivity isn't settled, since in displacements as large as thermal motion's at 600 K the cubic forces are 30.3% of the harmonic ones, and we trust force constants of the lattice at rest only up to 30%. The fitted force constants give no imaginary phonon.", "Its phonons' widths are on average 17.6% of their frequencies, counting none as over 100%, where we trust this perturbation theory only up to 8%. Without four-phonon scattering, whose calculated rates are unsure once they are so high, the mean width would be 9.7%. The solution itself came to 1.46 W/(m K), as a mean over directions. That and the figures below may be far off, and count as no values. In our tests, crystals that were too anharmonic mostly came out at 0.4 to 0.9 times their measured conductivities, but CuI at 4 times. The force constants were fitted to the forces in 70 randomly displaced supercells, with Born charges found by perturbation theory with PBEsol+U, on the crystal as relaxed in that, with a U of 3.5 eV on Fe.", "By direction, the solution came to 1.25 W/(m K) along a, 1.52 along b and 1.62 along c.", "The heat capacity is 3.91 MJ/(m³ K). In displacements as large as classical thermal motion's, the cubic forces are 30% of the harmonic ones. The strongest bonds set that figure, which says little of a loosely held atom. Over all the modes, most of which carry little heat, the phonons' widths are on average 17.6% of their frequencies, and would be 9.7% without four-phonon scattering. Four-phonon collisions make 26% of the scattering of those that carry the heat.", "Half of the heat is carried by phonons below 58 cm⁻¹, and nine tenths below 217, in a spectrum that reaches 632. Half is carried by free paths of over 3.5 nm, in modes that hold 0.57% of the heat capacity. Half is carried by phonons that are faster than 2.8 km/s, and half by those that live longer than 1.2 ps. These medians follow whichever modes still carry the heat, so more scattering can raise them.", "By frequency, in steps of 50 cm⁻¹ from zero, the shares of the heat are 35, 43, 8, 2, 2, 1, 0, 1, 1 and 1%, with 4% above 500. By branch, counted from the lowest at each wavevector, the first 6 carry 24, 29, 15, 4, 4 and 1%, and the other 114 together 22%.", "These are the 8 modes with the largest shares of the heat on this mesh of 105 wavevectors, each with its number of equivalent wavevectors, its frequency, speed and lifetime, and their joint share: branch 2 at q = (0, 1/5, 0), ×2, 27 cm⁻¹, 3.4 km/s, 6.5 ps, 4.6%; branch 3 at q = (0, 1/5, 0), ×2, 46 cm⁻¹, 5.7 km/s, 2.1 ps, 4.1%; branch 1 at q = (1/3, 1/5, 0), ×4, 41 cm⁻¹, 2.8 km/s, 3.1 ps, 4.1%; branch 3 at q = (0, 0, 1/7), ×2, 59 cm⁻¹, 5.9 km/s, 1.4 ps, 3.9%; branch 2 at q = (0, 0, 1/7), ×2, 33 cm⁻¹, 3.3 km/s, 4.4 ps, 3.8%; branch 2 at q = (1/3, 0, 1/7), ×4, 48 cm⁻¹, 2.9 km/s, 2.5 ps, 3.4%; branch 1 at q = (1/3, 1/5, 1/7), ×8, 50 cm⁻¹, 2.8 km/s, 1.6 ps, 3.3%; branch 2 at q = (1/3, 1/5, 1/7), ×8, 55 cm⁻¹, 3.0 km/s, 1.2 ps, 3.0%. The modes nearest Γ also stand for the longer waves that the mesh misses, so their shares, and those of the lowest frequencies, depend on the mesh. The four-phonon rates are sampled at random, so the lifetime and share of a mode that is scattered mostly that way can be far off.", "It would be 11% higher without four-phonon scattering, the same with one isotope of each element, and the same by relaxation times, which treat every collision as resisting the flow. Tunnelling between modes gives 70% of it, or 1.0 W/(m K), which is left out of the shares of the heat above. Our own correction for the longest sound waves, which phono3py's mesh samples poorly, gives 6% of the conductivity. In grains of 100 nm, whose walls scatter every phonon, it is 1.44 W/(m K), or 99% as much. That includes 1.0 W/(m K) of tunnelling, which was calculated again with the walls' scattering added to the modes' widths. Of the heat in those grains, tunnelling aside, half is carried below 61 cm⁻¹ and nine tenths below 232, and the lowest three branches carry 67%. With tunnelling, the conductivity within such a grain is 1.23 W/(m K) along a, 1.48 along b and 1.60 along c. Tunnelling isn't calculated again for the mean values without four-phonon scattering and with one isotope of each element, but is held at 1.0 W/(m K).", "By the fitted force constants, the lowest optical mode at Γ is 72 cm⁻¹, with 70% of its kinetic energy on F (28% on F5 and 17% on F6) and 25% on Fe; and the lowest mode of the waves that double the cell, at q = (1/2, 0, 0), is 49 cm⁻¹, moving the atoms mostly along c, with 61% of its kinetic energy on F (11% on F2 and 11% on F5), 29% on Fe and 10% on Li. A mode can be low because its atoms are heavy, so these shares needn't show which atom is held most loosely.", "At 600 K its phonons are strongly damped. Heat then also shifts their frequencies, which is left out, and can change the value by a third or more.", "A separate calculation of its harmonic spectrum, by frozen waves, found no imaginary mode at its own wavevectors.", "The remaining notes are on the crystal's structure and ground state.", "The magnetic order is undecided, since the lowest states are too close to rank with confidence.", "The gap depends on the order: in r²SCAN+U and on the same k-points, another state, with opposed spins and no net moment, has a gap that is 0.05 eV wider."]}, "run_times": {"this_property": ["Drawing of randomly displaced supercells: 6 s on 4 vCPUs (Intel Xeon).", "r²SCAN+U single point, 74 runs (spin-polarised): from 12 s (120 atoms, 4 k-points) to 2.0 min (200 atoms, 4 k-points) on 16 vCPUs, summing to 45 min.", "PBEsol+U single point (40 atoms, 24 k-points, spin-polarised): 26 s on 4 vCPUs (Intel Xeon).", "PBEsol+U single point (40 atoms, 108 k-points, spin-polarised): 28 s on 16 vCPUs (AMD EPYC).", "PBEsol+U relaxation (40 atoms, 24 k-points, spin-polarised, 5 steps): 19 s on 16 vCPUs (AMD EPYC).", "PBEsol+U single point with band energies, 3 runs (40 atoms, 108 k-points, spin-polarised): from 24 s (bands at 19 k-points) to 38 s (bands at 55 k-points) on 16 vCPUs (AMD EPYC), summing to 99 s.", "PBEsol+U DFPT permittivity and Born charges with their ground state (40 atoms, 24 k-points, further k-points of its own for the field's response, spin-polarised): 91 s on 16 vCPUs (Intel Xeon).", "phono3py and FourPhonon, phonon Boltzmann transport with three-phonon scattering and randomly sampled four-phonon processes, after a fit of force constants to given forces (40 atoms, 105 three-phonon q-points): 12 min on 16 vCPUs (AMD EPYC).", "Together these used 16 vCPU-hours."]}}